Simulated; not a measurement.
{"formula": "La4Sb3As", "space_group": "Cmmm", "property": "band gap", "method": {"name": "HSE06, without phonons or spin–orbit coupling, but for the values that name the coupling", "program": "dft", "known_error": "In our tests HSE06 closed several narrow gaps, of up to 0.3 eV, and an optical one of 0.75 eV. A zero can also be false where the real crystal has a lower symmetry."}, "caution": "The crystal's structure or ground state is in some doubt; see the notes after the results.", "structure": {"cell": {"a": 9.124, "b": 12.891, "c": 4.552}, "sites": [["La", "4g", 0.2402, 0, 0], ["La", "4j", 0, 0.2449, 0.5], ["Sb", "2c", 0.5, 0, 0.5], ["Sb", "4e", 0.25, 0.25, 0], ["As", "2d", 0, 0, 0.5]], "relaxed_in": "r²SCAN+rVV10", "starting_structure": "a calculated one from the Alexandria database"}, "values": {"band_gap_eV": 0.0, "band_gap_with_spin_orbit_eV": 0.0}, "ground_state": {"method": "r²SCAN+rVV10", "program": "dft", "energy_above_hull_meV_per_atom": 20, "band_gap_eV": 0.0, "band_gap_with_spin_orbit_eV": 0.0, "magnetic_order": "none"}, "notes_on_the_results": {"notes": ["The valence and conduction bands overlap, by at least 0.30 eV.", "When HSE06 is made self-consistent with spin–orbit coupling, any gap is still under 0.05 eV.", "The remaining notes are on the crystal's structure and ground state.", "The ground state's bands, in r²SCAN+rVV10, touch or overlap only slightly, and that functional can close a real gap."]}, "run_times": {"this_property": ["HSE06 single point with band energies (8 atoms, 54 k-points, bands at 4 k-points): 24 s on 16 vCPUs (AMD EPYC).", "HSE06+SOC single point (8 atoms, 54 k-points): 2.7 min on 16 vCPUs (AMD EPYC).", "Together these used 50 vCPU-minutes."]}}